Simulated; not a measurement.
{"material": "amorphous SiO₂/largely crystalline HfO₂ with an oxide layer of 75% Ho and 25% Ge", "family": "dipole layers between amorphous silica and largely crystalline hafnia", "design": {"dopant": "Ho", "codopant": "Ge", "share": 25}, "added_cations_1e14_per_cm2": {"Ge": 1.81, "Ho": 5.44}, "method": "Learned potentials made this structure. NEP89 quenched the two films, and PET-MAD relaxed them, and then, with every mass set to 25 u, melted the middle of the stack at 5000 K, held it at 3200 K for 4.5 ps, cooled it to 1400 K in 9 ps and then to 100 K, and relaxed it. r²SCAN in our DFT code at 500 eV (PAW, Γ point, dipole correction) then relaxed it for up to 12 steps, towards 0.12 eV/Å. Atoms tagged 0 stayed where the potentials put them, and those tagged 2 moved as one body. The undoped stacks' and crystalline oxides' values were calculated beforehand in our DFT code, with the same PAW files. A threshold shift is the vacuum step of a blank, which is the same stack with a layer of HfO₂, less this stack's. The learned potential is poor for open 4f shells, so it melted Y in place of Ho, and only the DFT relaxation tells the two apart. There Ho is trivalent, with its 4f electrons held in the core, so their levels are left out of the gap.", "check_against_measurements": "This method missed its check: for six elements, differences between mean shifts were 0.32 V off, where 0.25 was allowed and predicting no change gives 0.44. That supports a large change's direction, and not its size. The other quantities are unchecked. No measured shift was compared for Ge. No measured shift was compared for Ho.", "limits": "There is no silicon channel, gate metal or fixed charge, and the layer was put at the interface by hand. The potentials have no explicit long-range electrostatics. PET-MAD's energies favour large dipoles more than r²SCAN's do, so it probably exaggerates differences between layers. The slab's free faces can set its gap. The melt's height is fixed by an assumed volume for each oxide, which the added thickness mostly repeats.", "note": "This is one small glass. Its step scatters from glass to glass by 0.6 to 1.2 V, depending on the layer, so only the mean of many is a prediction. A state's shares are as our DFT code divides it among the atoms, and another division would give other shares.", "caution": "Some of these results are doubtful; see the notes after them.", "zero_of_the_shifts": "The blank only adds HfO₂ to HfO₂, which should shift nothing, yet its vacuum step lies 0.26 ± 0.05 V from that of the stack with no layer, for an unknown cause. So the zero of these shifts is unsure by about that much, and those from the blank were mostly more negative than the measured ones.", "threshold_shift_of_all_cells_V": {"mean": -0.332, "standard_error": 0.077, "cells": 127, "mean_from_the_stack_with_no_layer": -0.067}, "r2SCAN": {"vacuum_step_hafnia_less_silica_eV": 0.208, "slab_gap_eV": 3.741, "highest_filled_state_shares": {"Si": 0.0, "O": 0.95, "Hf": 0.05, "Ho": 0.0, "Ge": 0.0}, "lowest_empty_state_shares": {"Si": 0.12, "O": 0.63, "Hf": 0.01, "Ho": 0.21, "Ge": 0.03}, "threshold_shift_V": -1.58, "largest_force_left_eV_per_angstrom": 0.065, "dopants": {"Ge": {"effective_coordination_number": 4.19, "oxygen_bond_angstrom": 1.791, "share_of_its_oxygens_on_Si": 0.33, "share_of_its_oxygens_on_Hf": 0.56}, "Ho": {"effective_coordination_number": 4.67, "oxygen_bond_angstrom": 2.229, "share_of_its_oxygens_on_Si": 0.36, "share_of_its_oxygens_on_Hf": 0.55}}, "Si_O_Si_bridges": 43, "oxygens_on_one_Si": 10, "O_O_bonds": 0}, "structure_from_the_learned_potentials": {"cell_angstrom": [10.5, 10.5, 29.0], "elements": "Si Si Si O Si O Si O O O O Si Si Si Si O O Si O Si Si O O Si O Si O O Si O O Si O Si O Si Si O Si Si Si O O O O O O O O Si O O O O Si O O O O O O O O O O O O O O O O O O Hf Hf O O O O O O O O O Hf O O O O O O O O Hf O O O Hf O Hf O O Hf O Hf Hf Hf O O O Hf O O Hf Hf O O Hf O O Hf Hf O O O Hf Hf O O Hf Hf O Hf O O O O Hf Hf O O Hf O O O O O O O Ho O O Ge Ho O Ho O O Ho Ge Ho O Ho O O", "tags": "101111000111011101011101101001101000010001110000010101001001000001010111211112112111222122212111221211221122222222112222112121111211212112121221111111111111111111111", "positions_angstrom": [[3.431, 5.833, 11.364], [4.583, 10.281, 6.254], [7.022, 7.08, 11.019], [0.973, 0.573, 11.166], [10.096, 8.94, 12.161], [8.366, 3.947, 10.237], [7.96, 3.932, 8.639], [3.571, 0.845, 5.496], [2.392, 4.998, 7.758], [3.304, 10.34, 12.296], [5.878, 6.991, 9.783], [6.975, 4.942, 13.283], [2.43, 1.911, 6.013], [2.574, 0.796, 11.255], [4.395, 2.973, 10.684], [3.195, 0.269, 9.826], [4.439, 0.126, 7.856], [0.891, 5.145, 13.18], [9.932, 1.533, 7.512], [9.142, 3.905, 11.668], [9.931, 1.019, 11.192], [6.609, 8.507, 11.657], [4.771, 2.489, 9.034], [5.398, 2.335, 13.508], [6.775, 5.738, 11.879], [3.667, 1.329, 8.658], [3.021, 6.585, 9.93], [2.744, 3.464, 5.584], [8.448, 7.494, 6.81], [9.079, 8.033, 13.019], [6.52, 1.229, 13.918], [3.612, 7.319, 6.541], [2.242, 5.263, 12.289], [7.721, 10.218, 6.072], [0.664, 5.128, 5.892], [2.115, 6.365, 8.589], [6.062, 6.389, 8.279], [9.899, 2.481, 11.786], [2.249, 4.91, 6.133], [8.604, 1.15, 8.366], [9.87, 1.815, 5.908], [2.881, 2.396, 11.045], [10.459, 8.462, 10.652], [8.486, 6.871, 10.301], [9.361, 3.34, 5.571], [0.924, 1.578, 5.443], [7.606, 2.42, 8.181], [9.434, 7.773, 8.088], [8.337, 8.736, 5.77], [9.87, 7.341, 9.581], [4.711, 6.505, 7.419], [4.33, 4.568, 10.824], [7.852, 10.403, 7.685], [9.239, 10.374, 12.13], [9.651, 4.77, 6.314], [9.295, 4.494, 7.887], [0.608, 6.346, 9.241], [6.132, 10.405, 5.727], [3.072, 6.178, 5.484], [3.388, 5.631, 15.554], [4.128, 8.732, 5.954], [7.008, 7.414, 7.504], [8.808, 6.131, 5.98], [6.715, 4.896, 8.269], [2.352, 7.602, 7.55], [1.096, 1.956, 16.071], [8.712, 0.802, 5.329], [0.72, 9.116, 13.35], [2.51, 1.845, 7.64], [9.086, 0.88, 9.849], [8.206, 3.867, 12.998], [10.252, 5.027, 11.983], [8.759, 1.62, 23.598], [3.06, 6.869, 19.532], [8.511, 10.357, 19.495], [4.529, 3.28, 17.921], [7.376, 5.058, 19.776], [8.729, 3.371, 21.643], [9.746, 3.033, 17.816], [9.823, 5.092, 19.913], [1.074, 8.606, 23.671], [4.578, 10.428, 17.994], [6.03, 5.346, 16.369], [2.085, 5.132, 19.78], [4.884, 5.108, 22.128], [8.763, 8.612, 23.607], [8.726, 10.36, 21.651], [1.735, 6.966, 17.965], [6.003, 3.362, 21.831], [3.513, 1.613, 23.61], [8.732, 6.87, 21.642], [4.644, 1.615, 20.0], [0.759, 6.865, 21.842], [3.173, 3.436, 19.504], [1.853, 10.347, 17.717], [7.057, 3.256, 18.003], [3.515, 8.604, 23.598], [7.473, 6.862, 23.224], [2.124, 1.614, 19.667], [10.139, 5.116, 22.129], [4.615, 5.024, 19.992], [7.402, 6.027, 14.337], [7.468, 3.366, 23.224], [3.48, 6.842, 21.65], [8.447, 6.908, 19.575], [3.206, 10.356, 19.473], [10.139, 8.611, 22.141], [3.474, 10.365, 21.653], [3.474, 3.353, 21.644], [3.513, 5.099, 23.604], [10.14, 1.614, 22.136], [1.072, 1.614, 23.666], [1.07, 5.114, 23.662], [7.471, 10.364, 23.232], [5.847, 8.729, 18.216], [0.668, 8.583, 15.944], [0.751, 3.364, 21.845], [2.224, 10.36, 23.241], [6.324, 8.609, 23.655], [0.752, 10.361, 21.858], [8.535, 3.297, 19.505], [5.908, 4.938, 18.411], [6.318, 5.113, 23.653], [8.662, 8.183, 15.435], [8.76, 5.12, 23.595], [7.948, 6.421, 16.205], [5.885, 1.579, 18.418], [9.918, 1.638, 19.984], [9.544, 0.732, 14.833], [2.223, 6.856, 23.235], [0.589, 8.644, 18.172], [2.039, 8.699, 19.717], [4.882, 1.613, 22.134], [7.017, 6.852, 18.055], [6.32, 1.619, 23.657], [9.871, 10.433, 18.005], [7.36, 1.563, 19.824], [4.891, 8.608, 22.131], [0.7, 1.599, 18.22], [5.998, 10.363, 21.847], [7.322, 8.667, 19.709], [2.223, 3.36, 23.232], [6.005, 6.858, 21.833], [4.601, 8.608, 19.885], [9.873, 8.616, 19.961], [0.972, 3.899, 14.23], [4.146, 7.019, 12.151], [1.909, 3.464, 17.839], [4.018, 2.219, 14.354], [9.739, 2.975, 15.437], [9.571, 7.09, 17.898], [4.443, 6.68, 18.025], [10.242, 7.877, 14.571], [4.496, 8.806, 11.186], [0.573, 6.429, 14.109], [0.465, 5.2, 18.064], [5.508, 8.09, 16.142], [7.057, 10.401, 17.884], [1.138, 0.026, 15.187], [4.683, 6.532, 16.216], [2.89, 3.5, 15.706], [5.318, 2.258, 11.804], [7.903, 10.087, 14.138], [9.321, 5.036, 16.195], [5.787, 3.939, 13.711]]}, "structure_after_r2SCAN": {"cell_angstrom": [10.5, 10.5, 29.0], "elements": "Si Si Si O Si O Si O O O O Si Si Si Si O O Si O Si Si O O Si O Si O O Si O O Si O Si O Si Si O Si Si Si O O O O O O O O Si O O O O Si O O O O O O O O O O O O O O O O O O Hf Hf O O O O O O O O O Hf O O O O O O O O Hf O O O Hf O Hf O O Hf O Hf Hf Hf O O O Hf O O Hf Hf O O Hf O O Hf Hf O O O Hf Hf O O Hf Hf O Hf O O O O Hf Hf O O Hf O O O O O O O Ho O O Ge Ho O Ho O O Ho Ge Ho O Ho O O", "tags": "101111000111011101011101101001101000010001110000010101001001000001010111211112112111222122212111221211221122222222112222112121111211212112121221111111111111111111111", "positions_angstrom": [[3.472, 5.803, 11.312], [4.583, 10.281, 6.254], [7.038, 7.045, 10.994], [0.985, 0.593, 11.17], [10.143, 8.872, 12.025], [8.38, 3.897, 10.215], [7.96, 3.932, 8.639], [3.571, 0.845, 5.496], [2.392, 4.998, 7.758], [3.311, 10.297, 12.273], [5.884, 7.038, 9.758], [6.935, 4.915, 13.137], [2.43, 1.911, 6.013], [2.591, 0.785, 11.253], [4.427, 2.951, 10.663], [3.175, 0.274, 9.808], [4.439, 0.126, 7.856], [0.928, 5.066, 13.056], [9.932, 1.533, 7.512], [9.152, 3.863, 11.636], [9.928, 0.976, 11.192], [6.632, 8.451, 11.689], [4.771, 2.489, 9.034], [5.456, 2.246, 13.394], [6.756, 5.614, 11.676], [3.667, 1.329, 8.658], [3.044, 6.585, 9.904], [2.744, 3.464, 5.584], [8.448, 7.494, 6.81], [9.158, 7.883, 12.814], [6.591, 1.168, 13.813], [3.612, 7.319, 6.541], [2.268, 5.204, 12.166], [7.721, 10.218, 6.072], [0.664, 5.128, 5.892], [2.115, 6.365, 8.589], [6.062, 6.389, 8.279], [9.827, 2.405, 11.85], [2.249, 4.91, 6.133], [8.604, 1.15, 8.366], [9.87, 1.815, 5.908], [2.923, 2.383, 11.073], [10.525, 8.466, 10.507], [8.5, 6.855, 10.267], [9.361, 3.34, 5.571], [0.924, 1.578, 5.443], [7.606, 2.42, 8.181], [9.434, 7.773, 8.088], [8.337, 8.736, 5.77], [9.885, 7.303, 9.548], [4.711, 6.505, 7.419], [4.37, 4.548, 10.763], [7.852, 10.403, 7.685], [9.228, 10.261, 12.021], [9.651, 4.77, 6.314], [9.295, 4.494, 7.887], [0.607, 6.294, 9.208], [6.132, 10.405, 5.727], [3.072, 6.178, 5.484], [3.36, 5.461, 15.177], [4.128, 8.732, 5.954], [7.008, 7.414, 7.504], [8.808, 6.131, 5.98], [6.715, 4.896, 8.269], [2.352, 7.602, 7.55], [1.1, 1.823, 15.755], [8.712, 0.802, 5.329], [0.79, 9.017, 13.16], [2.51, 1.845, 7.64], [9.1, 0.883, 9.835], [8.236, 3.901, 12.972], [10.299, 4.962, 11.844], [8.683, 1.466, 23.208], [2.99, 6.713, 19.155], [8.433, 10.21, 19.114], [4.419, 3.139, 17.495], [7.297, 4.907, 19.394], [8.653, 3.216, 21.254], [9.674, 2.88, 17.422], [9.745, 4.931, 19.52], [0.998, 8.452, 23.282], [4.513, 10.278, 17.617], [5.998, 5.219, 16.012], [2.002, 4.986, 19.418], [4.807, 4.954, 21.738], [8.686, 8.458, 23.218], [8.65, 10.205, 21.262], [1.656, 6.805, 17.615], [5.927, 3.207, 21.442], [3.437, 1.458, 23.22], [8.656, 6.716, 21.252], [4.572, 1.477, 19.598], [0.683, 6.71, 21.452], [3.094, 3.292, 19.141], [1.803, 10.215, 17.355], [6.97, 3.108, 17.626], [3.438, 8.449, 23.208], [7.397, 6.707, 22.834], [2.05, 1.464, 19.314], [10.063, 4.962, 21.739], [4.535, 4.866, 19.603], [7.266, 6.146, 14.053], [7.391, 3.212, 22.834], [3.404, 6.688, 21.26], [8.367, 6.76, 19.211], [3.142, 10.213, 19.1], [10.063, 8.457, 21.751], [3.397, 10.211, 21.263], [3.398, 3.198, 21.254], [3.436, 4.945, 23.214], [10.064, 1.46, 21.746], [0.996, 1.46, 23.276], [0.994, 4.96, 23.272], [7.394, 10.209, 22.842], [5.772, 8.59, 17.843], [0.664, 8.48, 15.704], [0.675, 3.21, 21.456], [2.148, 10.205, 22.852], [6.248, 8.455, 23.266], [0.676, 10.207, 21.468], [8.454, 3.149, 19.118], [5.828, 4.791, 18.036], [6.242, 4.958, 23.263], [8.651, 8.111, 15.209], [8.684, 4.966, 23.205], [7.921, 6.319, 15.924], [5.822, 1.427, 18.024], [9.836, 1.502, 19.597], [9.596, 0.57, 14.592], [2.146, 6.701, 22.845], [0.528, 8.493, 17.853], [1.974, 8.558, 19.36], [4.806, 1.459, 21.744], [6.927, 6.715, 17.718], [6.244, 1.464, 23.267], [9.818, 10.278, 17.655], [7.281, 1.407, 19.431], [4.814, 8.453, 21.741], [0.629, 1.449, 17.877], [5.922, 10.208, 21.458], [7.245, 8.536, 19.325], [2.147, 3.206, 22.843], [5.929, 6.704, 21.443], [4.527, 8.448, 19.492], [9.788, 8.453, 19.587], [0.984, 3.789, 14.044], [4.183, 6.975, 12.125], [1.81, 3.331, 17.52], [4.059, 2.088, 14.185], [9.742, 2.815, 15.128], [9.497, 6.92, 17.535], [4.365, 6.5, 17.636], [10.241, 7.772, 14.374], [4.539, 8.775, 11.236], [0.613, 6.332, 13.991], [0.394, 5.051, 17.712], [5.411, 7.976, 15.778], [7.0, 10.255, 17.472], [1.23, -0.11, 14.961], [4.639, 6.391, 15.832], [2.897, 3.351, 15.511], [5.399, 2.18, 11.693], [7.921, 9.974, 14.006], [9.228, 4.891, 15.82], [5.795, 3.864, 13.556]]}, "notes_on_the_results": {"known_limit": "Where our DFT code holds a lanthanide's 4f shell in the core, it uses pslibrary's PAW files with an added f projector. That projector was set by agreement with VASP, so a repeat in VASP isn't wholly independent. "}, "run_times": ["melt and quench of 2 cells with the learned potential PET-MAD, 64 runs (165 atoms): 2,125 to 6,753 s each on 4 vCPUs (AMD EPYC, Intel Xeon).", "r²SCAN relaxation in our DFT code, 128 runs (165 atoms): 125 to 867 s each on 16 vCPUs (AMD EPYC, Intel Xeon).", "HSE06 single point in our DFT code, 4 runs (165 atoms): 452 to 1,089 s each on 16 vCPUs (AMD EPYC, Intel Xeon)."]}